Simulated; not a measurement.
{"material": "amorphous Sn₅₂Zn₂₈Al₂₀ oxide", "family": "amorphous oxide semiconductors", "design": {"base": "Sn", "second": "Zn", "second_percent": 28, "third": "Al", "third_percent": 20, "fourth": null, "fourth_percent": 0}, "nominal_atomic_percent": {"Al": 7.63, "O": 61.83, "Sn": 19.85, "Zn": 10.69}, "method": "One cell of this glass, which learned potentials quenched from the melt and DFT then relaxed. One cell's values scatter about the glass's. Springs kept the hot anions from pairing. So fast a quench leaves more disorder than a real glass has, and the composition may really crystallise or unmix. VASP then calculated the cells in r²SCAN+rVV10 at one k-point, without spin. A cell counts as relaxed if no force is over 0.15 eV/Å. A learned potential proposes how the ions follow a strain or a field, and directions in which it slides are pinned. That can leave one cell's modulus a fifth too high. The moduli are Voigt's averages, an upper bound. Neighbours are counted within 1.32 times the cation's usual distance to its three nearest anions, and their means are over the cations. The mean bond length averages each kind of bond's median. The formation energy is from the elements' crystals and molecules, whose runs had their own cutoff and k-meshes, with no correction. The electrons' responses are plain r²SCAN's. ε∞ is from our DFT code, by perturbation theory on a 3×3×3 mesh, with the cells as VASP had relaxed them. The ions' part of κ is VASP's, with Born charges from a finite field at one k-point. The spectrum is VASP's, of independent electrons on a 3×3×3 mesh, with the empty bands raised by HSE06's shift. Tauc's line is fitted where α is 30,000 to 200,000 per cm, and no gap is given where it ends well below the cells' lowest transitions. The index is at 633 nm, from our DFT code's ε∞, with that spectrum's dispersion.", "check_against_measurements": {"summary": "Against measurements on dense films and bulk glasses of oxides and oxynitrides, this method's mean error, and its root-mean-square error in a change, were: density 1% low and 5% (45 cases); Young's modulus 18% low and 21% (29 cases); index 1% high and 3% (34 cases); dielectric constant κ 3% low and 37% (76 cases); Tauc gap 13% low and 23% (31 cases, and 1 with no value). Over amorphous materials of all sorts, they were 1% high and 2% for 50 bond lengths, and 1% high and 13% for 53 coordination numbers. No formation energy or thermal conductivity was compared. Those cases had ε∞ from VASP's finite field at one k-point, so the index and κ with our DFT code's ε∞ haven't been compared with measurements.", "properties": {"density": {"bar": "met", "least_change_taken_as_resolved": "12%"}, "Young's modulus": {"bar": "missed, with an error in a change of 21% (23% among films), against a bar of 11% and 64% for predicting no change", "least_change_taken_as_resolved": "26%"}, "refractive index": {"bar": "missed, with an error in a change of 4.1% among films, against a bar of 3.5% and 19% for predicting no change", "least_change_taken_as_resolved": "7%"}, "dielectric constant κ": {"bar": "missed, with an error in a change of 37% (45% among films), against a bar of 15% and 90% for predicting no change", "least_change_taken_as_resolved": "57%"}, "mean bond length": {"bar": "missed, with an error in a change of 2.7% among films, against a bar of 2% and 22% for predicting no change", "least_change_taken_as_resolved": "4%"}, "mean coordination number": {"bar": "missed, with an error in a change of 13% (15% among films), against a bar of 10% and 69% for predicting no change", "least_change_taken_as_resolved": "17%"}}}, "atoms_in_the_cell": {"Al": 8, "O": 62, "Sn": 20, "Zn": 10}, "density_g_per_cm3": 5.874, "youngs_modulus_gpa": 138.254, "mean_coordination": 5.184, "mean_bond_length_angstrom": 1.999, "formation_energy_ev_per_atom": -2.022, "static_dielectric_constant": 13.636, "refractive_index": 2.054, "bulk_modulus_gpa": 114.589, "shear_modulus_gpa": 53.219, "electronic_dielectric_constant": 4.026, "hse06_gap_between_levels_at_gamma_ev": 2.371, "failures": [], "structure_from_the_learned_potential": {"cubic_cell_side_angstrom": 10.625, "positions_angstrom": {"Al": [[4.661, 10.086, 3.802], [8.931, 4.661, 8.514], [8.969, 4.088, 2.278], [4.907, 0.861, 9.093], [3.952, 5.659, 6.22], [6.675, 2.434, 4.295], [9.57, 2.123, 0.168], [9.527, 8.686, 4.911]], "O": [[2.838, 4.485, 5.458], [10.237, 10.432, 4.285], [0.002, 4.275, 8.578], [5.202, 2.543, 8.703], [4.788, 8.476, 3.101], [9.891, 0.885, 1.434], [2.724, 3.694, 10.503], [2.663, 5.44, 7.89], [7.637, 8.626, 8.699], [8.627, 6.969, 5.501], [9.563, 8.176, 3.173], [8.324, 4.343, 6.864], [2.421, 2.747, 7.806], [3.479, 8.403, 0.747], [3.152, 7.35, 6.107], [7.695, 4.176, 4.222], [2.839, 9.714, 4.071], [5.275, 9.204, 5.452], [5.82, 7.399, 7.204], [7.394, 2.047, 2.594], [7.867, 9.302, 5.391], [5.054, 4.684, 7.242], [1.95, 6.598, 3.219], [4.626, 5.627, 1.972], [9.913, 5.391, 3.111], [5.412, 10.47, 7.708], [2.758, 10.251, 6.973], [7.642, 3.677, 9.209], [2.532, 3.32, 2.549], [5.245, 2.557, 0.749], [9.445, 9.662, 10.099], [8.234, 6.219, 8.956], [0.281, 1.494, 9.772], [7.388, 4.702, 1.677], [1.46, 6.096, 0.582], [5.28, 5.353, 9.778], [5.25, 6.096, 4.93], [7.944, 1.472, 10.535], [7.01, 7.009, 3.302], [0.6, 7.325, 8.78], [5.256, 3.356, 3.722], [0.397, 0.741, 6.934], [0.457, 8.7, 5.774], [1.92, 0.689, 1.541], [9.808, 2.753, 3.153], [9.799, 3.773, 0.661], [5.952, 10.581, 10.213], [7.987, 0.908, 7.572], [9.326, 7.133, 0.776], [7.593, 10.052, 2.192], [5.807, 0.704, 4.287], [0.296, 5.785, 6.177], [10.523, 3.335, 5.628], [4.476, 0.442, 2.141], [6.098, 2.285, 6.059], [3.319, 1.009, 9.775], [1.54, 9.724, 9.422], [2.131, 1.665, 4.745], [0.96, 8.652, 1.194], [8.163, 1.436, 4.986], [3.964, 7.893, 8.906], [6.545, 7.701, 0.448]], "Sn": [[2.178, 7.821, 10.057], [6.592, 3.448, 7.511], [7.925, 8.079, 1.914], [4.198, 8.827, 7.144], [1.772, 0.897, 8.39], [6.667, 7.574, 5.297], [9.324, 5.064, 5.16], [6.181, 7.07, 9.161], [9.389, 7.754, 9.451], [8.983, 0.882, 3.194], [3.822, 4.089, 8.847], [1.429, 10.498, 5.344], [0.525, 10.427, 0.386], [6.074, 5.122, 3.22], [3.296, 2.08, 1.086], [0.296, 6.964, 2.189], [6.691, 0.244, 6.061], [1.312, 4.183, 6.859], [7.786, 10.542, 9.282], [6.311, 0.923, 1.358]], "Zn": [[9.533, 1.774, 6.339], [2.773, 5.202, 2.04], [0.844, 4.428, 10.333], [6.429, 4.065, 0.148], [2.84, 9.639, 2.023], [4.903, 7.448, 1.49], [3.263, 7.664, 4.093], [1.222, 7.311, 6.818], [0.969, 2.703, 3.647], [3.538, 2.988, 4.438]]}}, "structure_relaxed_by_dft": {"cubic_cell_side_angstrom": 10.619, "positions_angstrom": {"Al": [[4.654, 10.083, 3.803], [8.93, 4.643, 8.514], [8.972, 4.1, 2.259], [4.901, 0.857, 9.09], [3.956, 5.655, 6.214], [6.675, 2.441, 4.291], [9.555, 2.124, 0.158], [9.523, 8.686, 4.907]], "O": [[2.841, 4.481, 5.455], [10.231, 10.426, 4.282], [0.009, 4.265, 8.569], [5.202, 2.536, 8.695], [4.794, 8.473, 3.103], [9.875, 0.889, 1.429], [2.727, 3.694, 10.503], [2.666, 5.445, 7.89], [7.635, 8.62, 8.677], [8.618, 6.964, 5.494], [9.559, 8.174, 3.17], [8.332, 4.322, 6.859], [2.418, 2.75, 7.808], [3.478, 8.411, 0.745], [3.16, 7.343, 6.103], [7.676, 4.176, 4.234], [2.835, 9.709, 4.073], [5.274, 9.202, 5.449], [5.827, 7.385, 7.191], [7.383, 2.045, 2.593], [7.864, 9.3, 5.387], [5.056, 4.685, 7.241], [1.944, 6.6, 3.225], [4.621, 5.629, 1.974], [9.906, 5.394, 3.108], [5.414, 10.466, 7.704], [2.759, 10.242, 6.972], [7.637, 3.664, 9.203], [2.522, 3.316, 2.555], [5.236, 2.548, 0.748], [9.435, 9.645, 10.101], [8.231, 6.203, 8.945], [0.268, 1.496, 9.756], [7.385, 4.702, 1.678], [1.463, 6.094, 0.582], [5.28, 5.349, 9.776], [5.249, 6.086, 4.927], [7.93, 1.47, 10.528], [7.006, 7.006, 3.297], [0.6, 7.322, 8.778], [5.251, 3.353, 3.716], [0.395, 0.743, 6.935], [0.452, 8.697, 5.777], [1.91, 0.692, 1.533], [9.792, 2.766, 3.14], [9.787, 3.777, 0.645], [5.945, 10.567, 10.212], [7.983, 0.906, 7.572], [9.321, 7.117, 0.771], [7.59, 10.041, 2.186], [5.807, 0.702, 4.28], [0.293, 5.788, 6.176], [10.532, 3.332, 5.603], [4.465, 0.439, 2.148], [6.087, 2.283, 6.051], [3.314, 1.014, 9.77], [1.539, 9.718, 9.416], [2.131, 1.663, 4.749], [0.955, 8.654, 1.2], [8.159, 1.441, 4.984], [3.972, 7.881, 8.899], [6.551, 7.699, 0.435]], "Sn": [[2.183, 7.818, 10.046], [6.589, 3.44, 7.503], [7.924, 8.072, 1.909], [4.201, 8.822, 7.142], [1.771, 0.896, 8.386], [6.662, 7.573, 5.287], [9.318, 5.06, 5.153], [6.181, 7.056, 9.149], [9.382, 7.74, 9.443], [8.982, 0.893, 3.193], [3.823, 4.085, 8.847], [1.423, 10.494, 5.345], [0.517, 10.424, 0.384], [6.068, 5.119, 3.217], [3.289, 2.079, 1.097], [0.298, 6.965, 2.185], [6.694, 0.249, 6.053], [1.316, 4.184, 6.849], [7.78, 10.53, 9.28], [6.301, 0.915, 1.366]], "Zn": [[9.521, 1.785, 6.35], [2.77, 5.195, 2.045], [0.85, 4.425, 10.322], [6.43, 4.053, 0.152], [2.816, 9.63, 2.031], [4.907, 7.454, 1.484], [3.273, 7.648, 4.09], [1.228, 7.31, 6.818], [0.955, 2.731, 3.679], [3.539, 2.973, 4.433]]}}, "run_times": ["r²SCAN response to a field in our DFT code, 4 runs (100 to 102 atoms): 26 to 33 s each on one H100."]}